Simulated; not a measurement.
{"formula": "Sr5Cd2Sb5F", "space_group": "Cmcm", "property": "surface energy and work function", "of": {"face": "(0 0 1)", "terminations": ["half a plane of Sb, with Sr at 0.51 Å beneath it as cut", "half a plane of Sb, with Sr2SbF at 1.41 Å beneath it as cut"]}, "method": {"name": "r²SCAN+rVV10 on a slab", "program": "dft", "known_error": "In our r²SCAN tests, work functions were 0.2 eV too low on average and up to 0.7 (37 faces of 16 crystals), and five elements' mean surface energies within 21% of measurement; compounds' are untested."}, "notes": ["The surface stress is rough: in our test on one face of a metal, it went from 0.8 to 1.9 N/m with the mesh and the thickness.", "The cut leaves half of one plane on each side, and a face that ends in a whole plane can have very different values.", "The cut breaks 11.4 Sr–Sb (3.30 to 3.62 Å), 3.8 Sr–Cd (3.48 Å), 2.8 Cd–Sb (2.94 to 2.99 Å), 1.9 Sr–F (2.51 Å) and 0.9 Sb–Sb (2.82 Å) bonds per nm², for the two new faces together.", "The slab's two sides differ, so its energy and stress are their means, and any pair of numbers is in the order of the terminations.", "The slab is bare and stoichiometric. A learned potential (PET-OMat) chose its cut and starting positions, from which r²SCAN+rVV10 relaxed it, with its middle held. A reconstruction may have been missed, and no other thickness was tried.", "The values leave out spin–orbit coupling."], "caution": "The crystal's structure or ground state is in some doubt; see the notes after the results.", "values": {"mean_surface_energy_J_per_m2": 0.92, "work_function_eV": [3.7, 4.16], "mean_tensile_surface_stress_averaged_over_directions_N_per_m": 0.6, "outer_atoms_move_out_from_slab_middle_A": [{"Sb": 0.08}, {"Sb": -0.08}]}, "structure": {"cell": {"a": 4.753, "b": 22.161, "c": 14.777}, "sites": [["Sr", "4a", 0, 0, 0], ["Sr", "4c", 0, 0.0976, 0.25], ["Sr", "4c", 0, 0.8988, 0.25], ["Sr", "8f", 0, 0.2716, 0.12], ["Cd", "8f", 0, 0.3686, 0.586], ["Sb", "4c", 0, 0.7068, 0.25], ["Sb", "8f", 0, 0.1494, 0.5189], ["Sb", "8f", 0, 0.4954, 0.6546], ["F", "4c", 0, 0.3444, 0.25]], "relaxed_in": "r²SCAN+rVV10", "starting_structure": "a measured one from the Crystallography Open Database", "slab": {"atoms": 52, "thickness_A": 14.8, "surface_cell": {"a": 9.51, "b": 11.33, "gamma": 77.9}}}, "ground_state": {"method": "r²SCAN+rVV10", "program": "dft", "energy_above_hull_meV_per_atom": 0, "magnetic_order": "none"}, "notes_on_the_results": {"notes": ["Another cut of this face gives 0.9 J/m², as the mean of its two sides.", "Another cut of this face gives 0.86 J/m², as the mean of its two sides.", "The remaining notes are on the crystal's structure and ground state.", "The ground state's bands, in r²SCAN+rVV10, touch or overlap only slightly, and that functional can close a real gap."]}, "run_times": {"this_property": ["The learned potential PET-OMat, first guess at the structure, which DFT may not use (26 atoms): 12 s on 4 vCPUs (AMD EPYC).", "The learned potential PET-OMat, screening and relaxations of candidate slabs, 4 runs: from 9 s (at most 112 atoms) to 9.4 min (at most 112 atoms, 13 faces) on 16 vCPUs (AMD EPYC), summing to 12 min.", "r²SCAN+rVV10 relaxation in a fixed cell, 6 runs (cell with vacuum): from 63 s (26 atoms, 24 k-points, 5 steps) to 8.6 min (52 atoms, 16 k-points, 10 steps) on 16 vCPUs (Intel Xeon), summing to 29 min.", "r²SCAN+rVV10 single point, 11 runs: from 86 s (26 atoms, 48 k-points, cell with vacuum) to 8.4 min (26 atoms, 336 k-points) on 16 vCPUs (Intel Xeon), summing to 41 min.", "Together these used 22 vCPU-hours.", "These runs were for 6 cuts of its faces together."]}}